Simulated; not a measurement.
{"film": "Ir", "face": "Ir(111)", "precursor": "Ir(hfac)(CO)2", "co_reactants": ["O3", "H2"], "abbreviations": {"Hhfac": "hexafluoroacetylacetone (enol), C5H2O2F6", "hfac": "hexafluoroacetylacetonate, C5HO2F6"}, "about": "A calculated cycle of thermal atomic layer deposition (ALD), in growth on one face of the film itself, so it says nothing of nucleation on another material. Its values are calculated, and use a measurement only where they say so. The precursor and the process may never have been tried, and volatility wasn't calculated. * marks an adsorbed species, (g) a gas and (s) a solid. Formulas show which atoms are joined, and no multiple bonds.", "caveat": "In rev-vdW-DF2's tests of this slab with Cl, CO and an adatom, a finer k-mesh than the energies' moved an energy of adsorption by up to 0.02 eV (1.0%), a wider cell (where the site was the same) by 0.05 eV (2.3%), and more held layers by 0.06 eV (2.9%), where the percentages are of those energies' mean size.", "series": ["Thermal ALD on Ir(111) with O3 and then H2, in which the metal's precursor changes", "Thermal ALD on Ir(111) from Ir(hfac)(CO)2, in which the co-reactant changes", "Thermal ALD from Ir(hfac)(CO)2 and O3 and then H2, in which the film or its face changes"], "conditions": "Ir(hfac)(CO)2 at 10 Pa for 2 s, then O3 at 100 Pa for 10 s, then H2 at 100 Pa for 10 s, each followed by 5 s in vacuum.", "method": {"slab": "The slab was cut from the crystal at rev-vdW-DF2's lattice (a = 3.859 Å), and is 11.1 Å thick, with its lowest 67% of atoms held.", "dft": "Plane-wave PAW DFT in our DFT code. Each adsorbed fragment and each step was calculated alone on a slab about 11 to 14 Å wide. Learned potentials proposed poses and paths, and rev-vdW-DF2 gave the structures and the adsorbates' harmonic vibrations. r²SCAN+rVV10, optB88-vdW and RPBE are single points on those. optB88-vdW is close kin to rev-vdW-DF2, so their agreement shows little. RPBE has no dispersion, and can leave a molecule unbound on those structures, which acts as a false barrier to its landing, so its kinetics means little for bulky precursors.", "network": "The steps were listed by rule: the loss of each ligand, the scissions of small fragments, chosen transfers of H and of ligands, and the ways to volatile products. A step outside that list may be faster. A metal complex or silane that any of our cycles doses is taken only in the pose in which it lands, even where a step makes it on the face. Some have a form that is lower by 0.2 to about 2 eV, so such a step can be far too slow. A larger ligand breaks down only by the one or two routes that a rough search with the learned potential PET-MAD found easiest, and takes H in one order. That choice matters: for one Ru precursor, adding other cycles' carbon fragments cut the growth 7 to 600 times, and the precursor's own deposition thousands of times.", "rates": "Harmonic transition-state theory, on the adsorbates' own modes less a saddle's lowest, with those under 50 cm⁻¹ raised to that, and ideal gases with their full entropy. There's no tunnelling, and equivalent paths count once. Diffusion and a molecule's landing in its adsorbed state are assumed to have no barrier. An atom joins or leaves a solid, with no barrier, as a bare adatom. On a flat face a lone one usually lies well above the solid, so the last ligand may leave more easily at a real step or island. A metal atom can also do so with one of the face's O, as at a kink, and in a further run with one halogen. Either can give etching, which may or may not be real. Where DFT's layers of a compound film's own elements, or of Al or Zn, gather into islands, atoms also pass straight between those and the solids, which can speed etching as well as growth, though a step's values are a lone adatom's. Other atoms first have to leave theirs.", "simulation": "Our own mean-field rate equations, with 15 sites a nm² and nothing fitted to measurements, ran from the clean face for up to 100 cycles. Residues can go on building up for thousands, so even a growth that isn't marked as still changing may later fall, or stop. By-products never return, one with a metal, Si or B but no C or H leaves no faster than its vapour pressure in that functional allows (where it isn't also a reactant, and the calculated solids and 100 Pa of O2 can make it up; RPBE's is often many powers of ten above the others', and can give false etching), and the face keeps its structure. In a cycle, residues stay on top and block the face, and a solid that their chemical potentials favour is only noted. The precursor was also run by itself, on the steps that all its cycles on this face share, and once more with its metal's carbides, nitrides, oxides and phosphides free to grow and one atomic layer of the film within reach. Any carbon of its own can also become graphite, with no barrier, in a third such run, and in no other. In those three its own O, and its N except on a nitride, are crowded as its other fragments are. No other solid has a surface of its own, so the model can miss the growth of an oxide that ends a real window. The cycles ended sooner only where they repeated exactly, or were very slow to integrate. Any others are marked as still changing if their deposit varied by over 5% plus 0.005 atoms a nm² in the last 30, unless they swing. A swing's mean can depend on the time steps. Bare foreign adatoms that are under 1e-20 a site name no solid, unless the face also holds islands of them, or bare carbon chains.", "crowding": "A fragment's binding weakens as in DFT's layers of it, or of one with the same two or more atoms other than H, and steeply beyond the densest, which a small cell can make too sharp for a large ligand. Any other, and NH3, is raised by the layer's spreading pressure times its van der Waals footprint, and if it's volatile by at most its binding. Any attraction in DFT's layers is left out, unless single atoms gather into islands. A gas with a calculated vapour pressure counts as volatile above 1e-4 Pa, a sharp switch that can itself start or stop the growth. Only this cycle's own layers lend their curves, so another cycle on this face may crowd the same fragment differently. A molecule that may lie on top of the layer takes almost no room, so one that evaporates slowly can pile up past a layer. A metal complex's saddle is raised as its reactants are, and any other by the mean of its two sides. There are no hydrogen bonds between unlike species, so NH3 and H2O are hindered too much. In 5678 of our rev-vdW-DF2 calculations of a fragment or a saddle in a layer of another, made after this rule was chosen, the mean rise was 0.52 eV, and 0.80 eV by this rule, whose mean error was 0.50 eV (77% of the rises' mean size). 40% of those layers were of O, CO, Cl or F, and 75% on pure metals. A full layer can jam, since a step's products need their whole size in it, which can give a false lack of growth. Growth can be very sensitive to those sizes: making one residue 7% smaller cut one cycle's a hundredfold, and giving fragments that differ only in H their own sizes, in place of one, moved some onsets by over 200 K, in several functionals alike. The model also assumes that H crowds only H, that bare metal atoms crowd only each other, that a co-reactant's own O, N, halogen, Si, B, Al or Zn species crowd only each other (but for O beside a halide or oxide precursor), and that all the rest crowd each other. In DFT's layers those groups do crowd each other. The assumption stands in for a real layer's defects and for reactions on top of it, so the groups' amounts can add up to more than a real face holds. One further run has a single group. Where a layer was calculated in two cells, and its lone fragment binds more strongly in the wider one than in the narrower, that gain is left out, as is any smaller repulsion."}, "checks_against_measurements": ["This model missed our pass mark against published processes (70% of each outcome right, and temperatures within 50 K, better than guessing their median and 75% in order). So did an earlier version, whose cases guided its changes. It ran at its own doses, on flat faces, and is fitted to no case, but wasn't built blind to any. Growth counted, self-limited or not, at any temperature that the paper tried, unless one foreign solid stayed favoured. The figures are rev-vdW-DF2's. Its new cases are too few for a pass. Of 6 processes that grew the metal, it grew it in 3, but all of those are just old cases with one more dose. In 6 that grew an oxide or a nitride, it grew no metal, but nothing else either. For 7 precursors, its temperatures of decomposition were a mean 219 K from the published ones (42% of the absolute temperature; +162 K with its sign), or 120 K (23%; +40 K) if their carbon can become graphite, against 85 K for guessing their median. Many of the published ones are only upper bounds, and one is disputed. On the old cases, which are no test of the changes, it grew the metal in 19 of the 24 that did (RPBE in 4, and rev-vdW-DF2 in 2 if every adsorbate crowds every other), and wrongly in 3 of the 11 that didn't. It was off by 78 K (16%; +58 K) in 18 lowest reported temperatures of growth, against 47 K for guessing, and by 267 K (50%; +255 K) in 8 of decomposition, or 126 K (24%; +37 K) with graphite, against 86 K. Temperatures outside 50 to 650 °C count as those ends, and without graphite 9 of the 15 precursors didn't decompose below 650 °C. Most of the processes that grew the metal burn the ligands of Ru, Rh or Ir, and none confirms the model's growth from a chloride, or of a silicide or an aluminide.", "Against the tabulated enthalpies of 26 whole reactions of 12 precursors (halides, carbonyls and RuO₄), for each molecule of precursor, the mean absolute error was 1.57 eV (47% of the mean size) in rev-vdW-DF2, 1.59 (47%) in r²SCAN+rVV10, 1.94 (57%) in optB88-vdW and 1.76 (52%) in RPBE. Every one was too far uphill in every method, so the methods' spread doesn't show this error. VASP repeated three of them in all but RPBE, and was a further 0.05 to 0.36 eV uphill (2% to 13% of the error). In rev-vdW-DF2, 93 differences between them of over 0.3 eV (5.1 on average) were 15% off, and 95% had the right sign. So rev-vdW-DF2 missed our pass mark (0.5 eV and 15%). For 3 that burn two precursors' ligands, the mean absolute error was 5.53 eV (8.9% of the mean size) in rev-vdW-DF2, 4.46 (7.1%) in r²SCAN+rVV10, 5.67 (9.1%) in optB88-vdW and 4.88 (7.8%) in RPBE. So rev-vdW-DF2 missed our pass mark (the same).", "Against 15 barriers of small molecules on Ru, Rh, Ir and NiAl, derived from measurements (three are those of functionals that match molecular beams, one of them RPBE), the mean absolute error was 0.41 eV (46% of the mean size) in rev-vdW-DF2, 0.50 (55%) in r²SCAN+rVV10, 0.35 (39%) in optB88-vdW and 0.16 (18%) in RPBE. On average rev-vdW-DF2 put the 7 from the gas 0.56 eV (77%) too low, the 5 splittings on the surface 0.29 eV (31%) too low and the 3 recombinations 0.28 eV (22%) too high. In rev-vdW-DF2, 29 differences between them of over 0.2 eV (0.87 on average) were 58% off, and 86% had the right sign. So rev-vdW-DF2 missed our pass mark (0.2 eV and 25%, with differences under 50% off and 85% right in sign). RPBE met it. Trends between faces are barely tested. No measured case had a halogen, a precursor or a large ligand, or was on Mo or a silicide.", "Against 9 binding energies of H, O and small molecules on Ru, Rh and Ir, derived from measurements, the mean absolute error was 0.33 eV (29% of the mean size) in rev-vdW-DF2, 0.49 (43%) in r²SCAN+rVV10, 0.33 (29%) in optB88-vdW and 0.29 (25%) in RPBE. In rev-vdW-DF2, all of them were too strong. RPBE's error is mostly that of NH₃ and two alkanes, which it binds too weakly or not at all. In rev-vdW-DF2, 7 differences between them of over 0.2 eV (0.61 on average) were 25% off, and 100% had the right sign. So rev-vdW-DF2 missed our pass mark (0.2 eV and 25%, with differences under 50% off and 85% right in sign). Trends between faces are barely tested. No measured case had a halogen, a precursor or a large ligand, or was on Mo or a compound."], "this_network": {"fragments": 77, "steps": {"with a saddle": 129, "with no saddle on their lowest proposed path": 1, "with an estimated top": 4, "dropped, since a fragment of theirs falls apart by itself": 1, "left out for want of a value": 1}, "layers": 12, "left_out": ["CH3CH* + O* → CH3C* + OH*"]}, "how_steps_are_given": "Each functional's list is the reaction energy and the barrier (electronic, in eV), and log10 of the rate constant per second at 200, 300 and 400 °C. All are for the bare face, and count from reactants that lie apart, so crowding changes them. A rate is the constant times each reactant's coverage, and a landing's is for one site at its dose's pressure. The bonds and the prefactor are rev-vdW-DF2's, and the prefactor goes with the electronic barrier at 300 °C. The lists of fastest steps rank only scissions, chosen transfers and desorption, and not additions or most other reverse steps, which may be faster.", "cycle": {"simulation": "rev-vdW-DF2's at 275 °C", "outcome": "self-limited growth", "its last cycle's balance for each Ir atom, to two figures, without traces but with side reactions, which an endless supply of gas can make huge": "Ir(hfac)(CO)2(g) + 480000 O3(g) + 5.7 H2(g) → Ir(s) + 0.5 CF3CHO(g) + 0.11 CF2O(g) + 4 CO2(g) + 1.9 CO(g) + 720000 O2(g) + 3.8 H2O(g) + 4.3 HF(g)", "route": "One closed route along that cycle's net flows, for one unit of Ir. Others run beside it, so its net reaction needn't be the balance.", "net": {"reaction": "Ir(hfac)(CO)2(g) + 8 O3(g) + 5/2 H2(g) → Ir(s) + 5 CO2(g) + 2 CO(g) + 8 O2(g) + 6 HF(g)", "electronic energy, and free energy at 200, 300 and 400 °C with each gas at 1 bar, in eV": {"rev-vdW-DF2": [-28.65, -35.27, -36.69, -38.09], "r²SCAN+rVV10": [-32.07, -38.69, -40.11, -41.51], "optB88-vdW": [-28.98, -35.6, -37.02, -38.42], "RPBE": [-30.78, -37.4, -38.82, -40.22]}, "agreement": "The functionals agree on the sign at 300 °C, where they differ by up to 3.42 eV, or 9% of its mean size.", "by_other_methods": {"about": "Enthalpy at 298 K, partly from measurement. The gases and the solid's free atoms are in each method, in Gaussians, with rev-vdW-DF2's vibrations. The atoms condense by their elements' measured enthalpies of sublimation (CRC Handbook, 2000), and a compound forms from its elements in rev-vdW-DF2. It has no spin–orbit coupling, whose lowering of a heavy atom would put deposition further downhill. No rate or simulation uses it. Against the tabulated enthalpies of 12 reductions of gaseous halides and oxides by H₂, the mean absolute error was 0.46 eV (20% of the mean size) in ωB97M-V, 0.55 (23%) in ωB97M(2) and 0.35 (15%) in CCSD(T). So ωB97M-V missed our pass mark (0.5 eV and 15%). On the 26 reactions by which the slabs' methods were checked, the mean absolute error was 0.72 eV (21% of the mean size) in ωB97M-V, 0.85 (25%) in ωB97M(2) and 0.32 (9.4%) in CCSD(T). On the 3 that burn ligands, the mean absolute error was 1.68 eV (2.7% of the mean size) in ωB97M-V, 1.68 (2.7%) in ωB97M(2) and 0.32 (2.1%) in CCSD(T) (on the 1 that gave a value). No scored case had Rh or Ir.", "enthalpy_at_25_°C_eV": {"CCSD(T)": -32.43, "ωB97M-V": -34.65, "ωB97M(2)": -33.97}}}, "doses": [{"dose": "Ir(hfac)(CO)2", "sum": "Ir(hfac)(CO)2(g) → Ir(s) + CC(CF3)O* + 1/2 CF3C(O)O* + 2 CO(g) + 1/4 H2(g) + 1/2 HF(g) + CF*", "steps": [{"step": "Ir(hfac)(CO)2(g) → Ir(hfac)(CO)2*", "rev-vdW-DF2": [-2.85, 0.0, 3.6, 3.5, 3.5], "r²SCAN+rVV10": [-3.62, 0.0, 3.6, 3.5, 3.5], "optB88-vdW": [-2.84, 0.0, 3.6, 3.5, 3.5], "RPBE": [-0.07, 0.0, -2.3, -2.4, -2.4]}, {"step": "Ir(hfac)(CO)2* → Ir(hfac)(CO)* + CO*", "rev-vdW-DF2": [-0.17, 0.32, 9.6, 10.3, 10.7], "r²SCAN+rVV10": [-0.23, 0.28, 10.1, 10.6, 11.0], "optB88-vdW": [-0.2, 0.3, 9.8, 10.4, 10.8], "RPBE": [-0.38, 0.22, 10.6, 11.1, 11.4], "bonds_at_the_saddle": "Ir–C 2.92 Å", "log10_prefactor": 13.1}, {"step": "Ir(hfac)(CO)* → Ir(CO)* + hfac*", "note": "Its top is the highest of several saddles.", "rev-vdW-DF2": [0.27, 0.68, 5.7, 6.9, 7.8], "r²SCAN+rVV10": [0.24, 0.67, 5.9, 7.1, 7.9], "optB88-vdW": [0.35, 0.74, 5.1, 6.4, 7.4], "RPBE": [0.34, 0.74, 5.1, 6.4, 7.4], "bonds_at_the_saddle": "Ir–O 3.19 Å", "log10_prefactor": 13.0}, {"step": "hfac* → CHC(CF3)O* + CF3CO*", "rev-vdW-DF2": [-0.39, 0.44, 8.8, 9.6, 10.2], "r²SCAN+rVV10": [-0.33, 0.55, 7.6, 8.6, 9.3], "optB88-vdW": [-0.39, 0.38, 9.4, 10.1, 10.6], "RPBE": [-1.02, 0.1, 12.4, 12.6, 12.7], "bonds_at_the_saddle": "C–C 2.14 Å", "log10_prefactor": 13.5}, {"step": "CHC(CF3)O* → CC(CF3)O* + H*", "rev-vdW-DF2": [0.11, 0.6, 8.2, 9.1, 9.7], "r²SCAN+rVV10": [-0.02, 0.49, 9.4, 10.1, 10.5], "optB88-vdW": [0.19, 0.71, 7.1, 8.2, 8.9], "RPBE": [0.34, 0.85, 5.6, 6.9, 7.9], "bonds_at_the_saddle": "C–H 1.54 Å", "log10_prefactor": 14.4}, {"step": "CF3CO* → CCF3* + O*", "times": "1/2", "rev-vdW-DF2": [-0.44, 1.4, -1.5, 1.0, 2.8], "r²SCAN+rVV10": [-0.5, 1.47, -2.3, 0.4, 2.2], "optB88-vdW": [-0.38, 1.46, -2.1, 0.5, 2.4], "RPBE": [-0.24, 1.62, -3.9, -0.9, 1.1], "bonds_at_the_saddle": "O–C 1.84 Å", "log10_prefactor": 13.3}, {"step": "CF3CO* + O* → CF3C(O)O*", "times": "1/2", "rev-vdW-DF2": [-0.32, 0.9, 3.4, 5.0, 6.2], "r²SCAN+rVV10": [-0.3, 1.0, 2.4, 4.2, 5.5], "optB88-vdW": [-0.33, 0.9, 3.5, 5.1, 6.3], "RPBE": [-0.57, 1.02, 2.1, 4.0, 5.3], "bonds_at_the_saddle": "C–O 1.92 Å", "log10_prefactor": 13.0}, {"step": "CCF3* → CCF2* + F*", "times": "1/2", "rev-vdW-DF2": [0.48, 1.13, 1.0, 3.1, 4.5], "r²SCAN+rVV10": [0.43, 1.17, 0.5, 2.7, 4.2], "optB88-vdW": [0.47, 1.11, 1.2, 3.2, 4.7], "RPBE": [0.61, 1.31, -1.0, 1.4, 3.1], "bonds_at_the_saddle": "C–F 1.97 Å", "log10_prefactor": 13.0}, {"step": "CCF2* → CCF* + F*", "times": "1/2", "rev-vdW-DF2": [0.75, 0.89, 3.7, 5.3, 6.4], "r²SCAN+rVV10": [0.74, 0.89, 3.7, 5.3, 6.4], "optB88-vdW": [0.7, 0.86, 4.1, 5.6, 6.7], "RPBE": [0.74, 1.0, 2.5, 4.3, 5.6], "bonds_at_the_saddle": "C–F 1.92 Å", "log10_prefactor": 13.1}, {"step": "Ir(CO)* → Ir* + CO*", "rev-vdW-DF2": [0.11, 0.48, 7.4, 8.2, 8.8], "r²SCAN+rVV10": [0.08, 0.45, 7.6, 8.4, 9.0], "optB88-vdW": [0.12, 0.52, 6.9, 7.9, 8.5], "RPBE": [0.26, 0.73, 4.7, 6.0, 7.0], "bonds_at_the_saddle": "Ir–C 2.27 Å", "log10_prefactor": 12.4}, {"step": "CCF* → CF* + C*", "times": "1/2", "note": "Its top is the highest of several saddles.", "rev-vdW-DF2": [-1.06, 0.51, 7.7, 8.6, 9.2], "r²SCAN+rVV10": [-1.18, 0.48, 8.1, 8.9, 9.5], "optB88-vdW": [-1.0, 0.59, 6.9, 7.9, 8.6], "RPBE": [-0.94, 0.6, 6.8, 7.8, 8.6], "bonds_at_the_saddle": "C–C 1.88 Å", "log10_prefactor": 13.1}, {"step": "CO* → CO(g)", "times": "2", "rev-vdW-DF2": [2.18, 2.18, -6.5, -2.7, 0.0], "r²SCAN+rVV10": [2.43, 2.43, -9.2, -4.8, -1.8], "optB88-vdW": [2.13, 2.13, -6.0, -2.3, 0.4], "RPBE": [1.8, 1.8, -2.5, 0.7, 2.9], "log10_prefactor": 16.5}, {"step": "C* + F* → CF*", "times": "1/2", "rev-vdW-DF2": [-0.6, 0.97, 2.4, 4.2, 5.5], "r²SCAN+rVV10": [-0.49, 1.09, 1.1, 3.1, 4.6], "optB88-vdW": [-0.56, 0.99, 2.1, 4.0, 5.3], "RPBE": [-0.67, 0.98, 2.3, 4.1, 5.4], "bonds_at_the_saddle": "C–F 1.87 Å", "log10_prefactor": 12.7}, {"step": "F* + H* → HF*", "times": "1/2", "rev-vdW-DF2": [0.08, 0.58, 7.2, 8.2, 8.9], "r²SCAN+rVV10": [0.24, 0.68, 6.2, 7.3, 8.1], "optB88-vdW": [0.11, 0.63, 6.7, 7.8, 8.5], "RPBE": [-0.15, 0.62, 6.9, 7.9, 8.6], "bonds_at_the_saddle": "F–H 1.31 Å", "log10_prefactor": 13.3}, {"step": "HF* → HF(g)", "times": "1/2", "rev-vdW-DF2": [0.17, 0.17, 11.9, 12.1, 12.2], "r²SCAN+rVV10": [0.22, 0.22, 11.3, 11.6, 11.7], "optB88-vdW": [0.19, 0.19, 11.7, 11.9, 12.0], "RPBE": [0.03, 0.03, 13.0, 13.1, 13.1], "log10_prefactor": 13.5}, {"step": "2 H* → H2*", "times": "1/4", "rev-vdW-DF2": [0.96, 1.01, 4.0, 6.0, 7.3], "r²SCAN+rVV10": [1.18, 1.19, 2.2, 4.4, 6.0], "optB88-vdW": [0.88, 0.95, 4.7, 6.5, 7.8], "RPBE": [0.77, 0.93, 4.9, 6.7, 7.9], "bonds_at_the_saddle": "H–H 0.76 Å", "log10_prefactor": 14.9}, {"step": "H2* → H2(g)", "times": "1/4", "rev-vdW-DF2": [0.05, 0.05, 11.1, 11.0, 11.0], "r²SCAN+rVV10": [0.06, 0.06, 11.0, 10.9, 10.9], "optB88-vdW": [0.06, 0.06, 11.0, 10.9, 10.9], "RPBE": [-0.02, 0.0, 11.8, 11.6, 11.5], "log10_prefactor": 11.4}, {"step": "Ir* → Ir(s)", "reaction_energy_eV": {"rev-vdW-DF2": -1.83, "r²SCAN+rVV10": -1.93, "optB88-vdW": -1.73, "RPBE": -1.72}}]}, {"dose": "O3", "sum": "CC(CF3)O* + 1/2 CF3C(O)O* + 8 O3(g) + CF* → 5 CO2(g) + 8 O2(g) + 11/2 F*", "steps": [{"step": "CC(CF3)O* → CF3CO* + C*", "rev-vdW-DF2": [-0.12, 0.64, 6.4, 7.6, 8.4], "r²SCAN+rVV10": [-0.22, 0.62, 6.6, 7.8, 8.6], "optB88-vdW": [-0.13, 0.65, 6.3, 7.5, 8.4], "RPBE": [-0.18, 0.63, 6.5, 7.7, 8.5], "bonds_at_the_saddle": "C–C 2.04 Å", "log10_prefactor": 13.3}, {"step": "O3(g) → O3*", "times": "8", "rev-vdW-DF2": [-2.67, 0.0, 5.1, 5.0, 5.0], "r²SCAN+rVV10": [-3.07, 0.0, 5.1, 5.0, 5.0], "optB88-vdW": [-2.73, 0.0, 5.1, 5.0, 5.0], "RPBE": [-1.75, 0.0, 5.1, 5.0, 5.0]}, {"step": "O3* → O2* + O*, with no saddle by assumption", "times": "8", "note": "Many starts of O3* fell apart as they relaxed on the learned potential PET-MAD, so the simulation lets it split and rejoin with no saddle, beside any path that has one. DFT didn't test that.", "reaction_energy_eV": {"rev-vdW-DF2": -2.21, "r²SCAN+rVV10": -2.34, "optB88-vdW": -2.23, "RPBE": -2.12}}, {"step": "CF3CO* + O* → CF3C(O)O*", "values": "as above"}, {"step": "CF3C(O)O* → CF2C(O)O* + F*", "times": "3/2", "rev-vdW-DF2": [0.48, 1.44, -1.9, 0.7, 2.5], "r²SCAN+rVV10": [0.33, 1.49, -2.6, 0.2, 2.1], "optB88-vdW": [0.45, 1.39, -1.5, 1.0, 2.8], "RPBE": [0.95, 1.77, -5.6, -2.3, 0.0], "bonds_at_the_saddle": "C–F 2.08 Å", "log10_prefactor": 13.3}, {"step": "CF2C(O)O* → CFC(O)O* + F*", "times": "3/2", "rev-vdW-DF2": [-0.05, 0.46, 8.4, 9.3, 9.9], "r²SCAN+rVV10": [0.06, 0.58, 7.2, 8.3, 9.0], "optB88-vdW": [-0.09, 0.4, 9.0, 9.8, 10.3], "RPBE": [-0.25, 0.31, 10.1, 10.6, 11.0], "bonds_at_the_saddle": "C–F 1.74 Å", "log10_prefactor": 13.3}, {"step": "CFC(O)O* → CC(O)O* + F*", "times": "3/2", "rev-vdW-DF2": [-0.03, 0.57, 7.4, 8.4, 9.1], "r²SCAN+rVV10": [-0.07, 0.58, 7.2, 8.3, 9.0], "optB88-vdW": [-0.02, 0.55, 7.5, 8.5, 9.2], "RPBE": [-0.08, 0.59, 7.1, 8.2, 8.9], "bonds_at_the_saddle": "C–F 1.97 Å", "log10_prefactor": 13.4}, {"step": "CC(O)O* → CO2* + C*", "times": "3/2", "rev-vdW-DF2": [-0.21, 0.53, 8.1, 9.1, 9.8], "r²SCAN+rVV10": [-0.23, 0.52, 8.2, 9.2, 9.8], "optB88-vdW": [-0.26, 0.51, 8.3, 9.2, 9.9], "RPBE": [-0.51, 0.56, 7.8, 8.9, 9.6], "bonds_at_the_saddle": "C–C 2.01 Å", "log10_prefactor": 13.8}, {"step": "CF* + O* → CFO*", "rev-vdW-DF2": [0.0, 1.77, -5.6, -2.3, 0.0], "r²SCAN+rVV10": [-0.01, 1.87, -6.7, -3.2, -0.8], "optB88-vdW": [-0.07, 1.76, -5.4, -2.2, 0.1], "RPBE": [-0.18, 1.74, -5.3, -2.1, 0.2], "bonds_at_the_saddle": "O–C 1.90 Å", "log10_prefactor": 13.3}, {"step": "CFO* → CO* + F*", "rev-vdW-DF2": [-0.64, 0.3, 10.3, 10.9, 11.3], "r²SCAN+rVV10": [-0.68, 0.36, 9.6, 10.3, 10.8], "optB88-vdW": [-0.73, 0.24, 10.9, 11.4, 11.7], "RPBE": [-0.81, 0.18, 11.6, 11.9, 12.1], "bonds_at_the_saddle": "C–F 1.49 Å", "log10_prefactor": 13.5}, {"step": "O2* → O2(g)", "times": "8", "rev-vdW-DF2": [1.59, 1.59, 0.3, 3.2, 5.1], "r²SCAN+rVV10": [1.55, 1.55, 0.8, 3.6, 5.5], "optB88-vdW": [1.61, 1.61, 0.2, 3.0, 5.0], "RPBE": [0.87, 0.87, 8.0, 9.5, 10.5], "log10_prefactor": 17.2}, {"step": "C* + O* → CO*", "times": "5/2", "rev-vdW-DF2": [-1.25, 1.87, -6.5, -3.0, -0.6], "r²SCAN+rVV10": [-1.18, 2.06, -8.5, -4.7, -2.0], "optB88-vdW": [-1.36, 1.87, -6.5, -3.0, -0.6], "RPBE": [-1.66, 1.83, -6.0, -2.6, -0.3], "bonds_at_the_saddle": "C–O 1.82 Å", "log10_prefactor": 13.4}, {"step": "CO* + O* → CO2*", "times": "7/2", "rev-vdW-DF2": [0.8, 1.28, -0.9, 1.5, 3.2], "r²SCAN+rVV10": [0.99, 1.42, -2.3, 0.4, 2.2], "optB88-vdW": [0.75, 1.3, -1.0, 1.4, 3.0], "RPBE": [0.36, 1.35, -1.5, 1.0, 2.7], "bonds_at_the_saddle": "O–C 1.76 Å", "log10_prefactor": 12.8}, {"step": "CO2* → CO2(g)", "times": "5", "rev-vdW-DF2": [0.17, 0.17, 12.3, 12.5, 12.6], "r²SCAN+rVV10": [0.26, 0.26, 11.4, 11.7, 11.9], "optB88-vdW": [0.22, 0.22, 11.8, 12.0, 12.2], "RPBE": [-0.1, 0.0, 13.0, 13.1, 13.1], "log10_prefactor": 14.0}]}, {"dose": "H2", "sum": "11/4 H2(g) + 11/2 F* → 11/2 HF(g)", "steps": [{"step": "H2(g) → H2*", "times": "11/4", "rev-vdW-DF2": [-0.05, 0.0, 5.8, 5.7, 5.7], "r²SCAN+rVV10": [-0.06, 0.0, 5.8, 5.7, 5.7], "optB88-vdW": [-0.06, 0.0, 5.8, 5.7, 5.7], "RPBE": [0.02, 0.02, 5.8, 5.7, 5.7]}, {"step": "H2* → 2 H*", "times": "11/4", "rev-vdW-DF2": [-0.96, 0.06, 10.7, 10.8, 10.9], "r²SCAN+rVV10": [-1.18, 0.0, 11.3, 11.3, 11.3], "optB88-vdW": [-0.88, 0.07, 10.6, 10.7, 10.8], "RPBE": [-0.77, 0.16, 9.6, 9.9, 10.1], "bonds_at_the_saddle": "H–H 0.76 Å", "log10_prefactor": 11.3}, {"step": "F* + H* → HF*", "times": "11/2", "values": "as above"}, {"step": "HF* → HF(g)", "times": "11/2", "values": "as above"}]}]}, "competing_reactions": {"fastest_steps_of_each_reactant_and_ligand": {"Ir(hfac)(CO)2*": [{"step": "Ir(hfac)(CO)2* → Ir(hfac)(CO)* + CO*", "values": "as above"}, {"step": "Ir(hfac)(CO)2* → Ir(CO)2* + hfac*", "note": "Its top is the highest of several saddles.", "rev-vdW-DF2": [0.14, 0.85, 4.2, 5.8, 6.9], "r²SCAN+rVV10": [0.12, 0.81, 4.6, 6.1, 7.2], "optB88-vdW": [0.18, 0.87, 3.9, 5.6, 6.7], "RPBE": [-0.08, 0.88, 3.9, 5.5, 6.7], "bonds_at_the_saddle": "Ir–O 2.31 Å", "log10_prefactor": 13.3}, {"step": "Ir(hfac)(CO)2* → Ir(CF3C(O)CC(CF3)O)(CO)2* + H*", "rev-vdW-DF2": [-0.1, 1.06, 3.5, 5.3, 6.6], "r²SCAN+rVV10": [-0.16, 1.05, 3.7, 5.4, 6.7], "optB88-vdW": [0.01, 1.18, 2.2, 4.2, 5.6], "RPBE": [-0.15, 1.0, 4.1, 5.8, 7.0], "bonds_at_the_saddle": "C–H 1.47 Å", "log10_prefactor": 14.6}, {"step": "Ir(hfac)(CO)2* → Ir(hfac)(CO)2(g)", "rev-vdW-DF2": [2.85, 2.85, -10.7, -5.4, -1.8], "r²SCAN+rVV10": [3.62, 3.62, -18.9, -12.2, -7.5], "optB88-vdW": [2.84, 2.84, -10.7, -5.4, -1.7], "RPBE": [0.07, 0.07, 13.0, 13.1, 13.1], "log10_prefactor": 19.6}], "O3*": [{"step": "O3* → O2* + O*", "note": "Its lowest proposed path had no saddle. Any further barrier is the height of a pose on that path over the lowest one.", "rev-vdW-DF2": [-2.21, 0.0, 12.6, 12.5, 12.5], "r²SCAN+rVV10": [-2.34, 0.0, 12.9, 12.9, 12.8], "optB88-vdW": [-2.23, 0.0, 12.8, 12.8, 12.7], "RPBE": [-2.12, 0.04, 12.0, 12.1, 12.1], "log10_prefactor": 12.5}, {"step": "O3* → O3(g)", "rev-vdW-DF2": [2.67, 2.67, -11.4, -6.6, -3.2], "r²SCAN+rVV10": [3.07, 3.07, -15.6, -10.0, -6.2], "optB88-vdW": [2.73, 2.73, -12.0, -7.1, -3.6], "RPBE": [1.75, 1.75, -1.5, 1.6, 3.7], "log10_prefactor": 16.9}], "H2*": [{"step": "H2* → H2(g)", "values": "as above"}, {"step": "H2* → 2 H*", "values": "as above"}], "CO*": [{"step": "CO* → CO(g)", "values": "as above"}, {"step": "CO* → C* + O*", "rev-vdW-DF2": [1.25, 3.12, -20.5, -14.8, -10.8], "r²SCAN+rVV10": [1.18, 3.24, -21.8, -15.9, -11.8], "optB88-vdW": [1.36, 3.23, -21.7, -15.8, -11.7], "RPBE": [1.66, 3.49, -24.5, -18.1, -13.6], "bonds_at_the_saddle": "C–O 1.82 Å", "log10_prefactor": 12.6}], "hfac*": [{"step": "hfac* → CHC(CF3)O* + CF3CO*", "values": "as above"}, {"step": "hfac* → CF3C(O)CC(CF3)O* + H*", "rev-vdW-DF2": [-0.09, 0.68, 7.6, 8.6, 9.4], "r²SCAN+rVV10": [-0.07, 0.7, 7.4, 8.5, 9.3], "optB88-vdW": [-0.1, 0.78, 6.6, 7.8, 8.6], "RPBE": [-0.44, 0.65, 7.9, 8.9, 9.6], "bonds_at_the_saddle": "C–H 1.54 Å", "log10_prefactor": 14.6}, {"step": "hfac* + O* → CF3C(O)CC(CF3)O* + OH*", "rev-vdW-DF2": [0.17, 1.19, 2.0, 4.1, 5.5], "r²SCAN+rVV10": [0.23, 1.37, 0.1, 2.5, 4.2], "optB88-vdW": [0.16, 1.16, 2.3, 4.3, 5.7], "RPBE": [-0.24, 0.74, 6.8, 8.0, 8.9], "bonds_at_the_saddle": "C–H 1.29 Å, H–O 1.36 Å", "log10_prefactor": 14.5}]}, "the_precursor_alone": {"about": "One dose and purge of the precursor on the clean face at 400 °C, in rev-vdW-DF2's simulation.", "gases_given_off_less_taken_up_per_nm2": {"CO(g)": 6.2, "Ir(hfac)(CO)2(g)": -3.1, "CF3CHO(g)": 2.1, "H2(g)": 0.48, "CO2(g)": 0.32, "HF(g)": 0.11, "O2(g)": 0.1}, "left_on_each_nm2": {"CF*": 4.5, "CF3C(O)CC(CF3)O*": 1.1, "O*": 0.77, "CC(CF3)O*": 0.41, "CF3CO*": 0.15}, "one_of_its_routes": "Ir(hfac)(CO)2(g) → Ir(s) + CF3C(O)CC(CF3)O* + 2 CO(g) + 1/2 H2(g)", "steps": [{"step": "Ir(hfac)(CO)2(g) → Ir(hfac)(CO)2*", "values": "as above"}, {"step": "Ir(hfac)(CO)2* → Ir(hfac)(CO)* + CO*", "values": "as above"}, {"step": "Ir(hfac)(CO)* → Ir(CO)* + hfac*", "values": "as above"}, {"step": "hfac* → CF3C(O)CC(CF3)O* + H*", "values": "as above"}, {"step": "Ir(CO)* → Ir* + CO*", "values": "as above"}, {"step": "CO* → CO(g)", "times": "2", "values": "as above"}, {"step": "2 H* → H2*", "times": "1/2", "values": "as above"}, {"step": "H2* → H2(g)", "times": "1/2", "values": "as above"}, {"step": "Ir* → Ir(s)", "values": "as above"}]}, "by_thermodynamics": {"about": "Each reactant's most favourable overall reaction by itself or with the film, whatever its rate, among the calculated solids and this network's gases, by rev-vdW-DF2's free energy at 300 °C.", "Ir(hfac)(CO)2": {"reaction": "Ir(hfac)(CO)2(g) → Ir(s) + 15/4 C(s) + 5/4 CF4(g) + 2 CO2(g) + HF(g)", "electronic energy, and free energy at 200, 300 and 400 °C with each gas at 1 bar, in eV": {"rev-vdW-DF2": [-3.37, -5.46, -5.87, -6.27], "r²SCAN+rVV10": [-3.36, -5.46, -5.87, -6.27], "optB88-vdW": [-3.18, -5.28, -5.68, -6.08], "RPBE": [-3.02, -5.12, -5.53, -5.93]}, "agreement": "The functionals agree on the sign at 300 °C, where they differ by up to 0.34 eV, or 6% of its mean size."}, "O3": {"reaction": "3/2 Ir(s) + O3(g) → 3/2 IrO2(s)", "electronic energy, and free energy at 200, 300 and 400 °C with each gas at 1 bar, in eV": {"rev-vdW-DF2": [-5.52, -4.38, -4.16, -3.93], "r²SCAN+rVV10": [-6.27, -5.12, -4.9, -4.68], "optB88-vdW": [-5.96, -4.81, -4.59, -4.37], "RPBE": [-4.19, -3.04, -2.82, -2.6]}, "agreement": "The functionals agree on the sign at 300 °C, where they differ by up to 2.08 eV, or 51% of its mean size."}, "H2": "none"}, "decomposition_in_the_gas": {"method": "Single points in Gaussian bases in our DFT code, on PBE0-D3(BJ) structures, for the single steps that a search with the learned potential OrbMol-v2 found likeliest. Saddles have transition-state theory's rates, and bonds that break without one a ceiling, from rejoining at every collision. The rates are for 10 Pa of the vapour in 100 Pa of N2, and are forward ones alone, so less is lost where the products rejoin. Surfaces, chains and routes of several steps aren't counted, and can be far faster. Against 5 measured rates of silanes' and aluminium alkyls' eliminations at high pressure, the rates were off by a mean factor of 18.1 in ωB97M-V, 19.8 in PBE0-D3(BJ) and 86.0 in r²SCAN-D4. As free-energy barriers, in ωB97M-V, 8 differences between them of over 0.2 eV (0.68 on average) were 29% off, and 100% had the right sign. So ωB97M-V missed our pass mark (tenfold, with differences under 50% off and 85% right in sign). No transition metal's rate was checked, nor the slowing at low pressure. These rates aren't in the simulation.", "Ir(hfac)(CO)2": {"fastest_at_400_°C": "Ir(hfac)(CO)2 → Ir(hfac)(CO) + CO", "log10 of a ceiling on the calculated channels' forward rate per second at 200, 300 and 400 °C": {"ωB97M-V": [-11.9, -6.6, -2.9], "PBE0-D3(BJ)": [-14.6, -9.0, -4.9], "r²SCAN-D4": [-12.3, -7.7, -4.5], "ωB97M(2)": [-13.8, -8.2, -4.3], "CCSD(T)": [-13.0, -7.5, -3.6]}}, "O3": {"fastest_at_400_°C": "O3 → O2 + O", "log10 of a ceiling on the calculated channels' forward rate per second at 200, 300 and 400 °C": {"ωB97M-V": [0.5, 1.8, 2.7], "PBE0-D3(BJ)": [0.5, 1.8, 2.7], "r²SCAN-D4": [-1.4, 0.2, 1.4], "ωB97M(2)": [0.3, 1.6, 2.5], "CCSD(T)": [-1.6, 0.1, 1.3]}}, "H2": {"fastest_at_400_°C": "H2 → 2 H", "log10 of a ceiling on the calculated channels' forward rate per second at 200, 300 and 400 °C": {"ωB97M-V": [-39.8, -31.6, -25.8], "PBE0-D3(BJ)": [-38.0, -30.1, -24.5], "r²SCAN-D4": [-39.4, -31.3, -25.6], "ωB97M(2)": [-39.8, -31.6, -25.8], "CCSD(T)": [-40.2, -31.9, -26.1]}}}}, "simulated_growth": {"about": "Simulated every 25 °C. Growth is the metal's atoms a nm² in the last cycle, and counts from 0.15. It's unlimited, as in chemical vapour deposition, if it's over 30 or if a dose of the precursor by itself still deposits over a quarter as much after 200 to 1,900 s of it, on the shared steps, which lack any traps or routes that this cycle's add. That deposit may then still be changing, by tenfold or more. What one reactant deposits otherwise is named at about that share, and etching is a net loss of the metal. Such rates assume an endless supply of gas. Self-limited growth needn't be saturated, since the cycle may clear the residues that stop a reactant by itself. A window is where growth is self-limited, the metal's share of the deposit is within 9 at.% of the film's, the precursor doesn't go on depositing with its residues, and no foreign solid is named. One is named only if it's favoured at the end of every dose (in unlimited growth, of the precursor's), among the elements and the incomplete set of compounds, nearly all binary, that were calculated. The face also has to hold over one atom a nm² of each of its foreign elements, even if only in whole ligands, so a solid may be favoured within a window too. Of several, the one that gains most for each of its atoms is named, though another may be more stable. Where the cycles swing, and no solid passes that test in all of them, one that passes it in over half of them is named. All four functionals put every checked deposition from a halide, a carbonyl or RuO4 too far uphill, by about half of its enthalpy's mean size, so a lack of growth, or etching, may be false even where they agree.", "doubt": "The precursor's carbon has no sink in the model's main runs, so any that stays shuts the face, and limits the growth by assumption. A lack of deposition by the precursor alone, or a window's upper end, is therefore no sign that it's stable. In the other limit, if its carbon can also become graphite with no barrier, which may be too easy, the precursor alone still stops up to 650 °C in rev-vdW-DF2. Other residues, or fragments that don't reach bare C, can still shut the face, so that is no sign of stability either. IrO2 or IrO3 leaves as fast as its vapour pressure in the model allows at 325 to 350 and 400 to 650 °C in rev-vdW-DF2; 500 to 650 °C in r²SCAN+rVV10; 325 to 650 °C in optB88-vdW. That rate is an upper bound, and the pressure can be several powers of ten off, so any etching, onset or end of growth there is unsure. Up to 400 °C the film is etched as IrO3 in only some functionals (50 to 400 °C in RPBE), so that may be their error. At 50 °C that gas's vapour pressure is about 1e-21 Pa in rev-vdW-DF2, 1e-30 Pa in r²SCAN+rVV10, 1e-22 Pa in optB88-vdW and 1e2 Pa in RPBE.", "rev-vdW-DF2": {"outcomes": {"50 °C": "no growth of Ir", "75 °C": "no growth of Ir, with solid C favoured", "100 to 125 °C": "no growth of Ir", "150 to 400 °C": "self-limited growth", "425 to 650 °C": "etching"}, "°C": [100, 150, 200, 250, 300, 350, 400], "Ir in a cycle": [0, 0.71, 1.9, 2.8, 2.7, 2.4, 0.74], "Ir from the precursor alone, with no sink for its carbon": [0, 0.011, 0, 0, 0, 0, 0], "Ir from the precursor alone, if its residues can form solids, and its carbon graphite, with no barrier": [0, 0.013, 0, 0, 0, 0, 0], "C left in broken ligands by its first dose": [6.0, 6.3, 6.9, 11, 12, 12, 11], "at_125_°C_where_the_cycles_give_no_growth": {"left_on_each_nm2": {"CF3C(O)O*": 5.1, "O*": 0.15, "CF3CO*": 0.083}, "most_limiting_step": "H* + O* → OH*, in the dose and purge of H2. Its barrier on the bare face is 1.18 eV. Made ten times faster both ways, it raises the growth a few cycles later from 0.062 to 0.2, the most of 29 tried that pile up no residue. Over the last 20 of 200 more cycles the mean growth is 0.2 with that haste, and 0.062 without."}}, "r²SCAN+rVV10": {"outcomes": {"50 to 150 °C": "no growth of Ir", "175 to 575 °C": "self-limited growth", "600 to 650 °C": "etching"}, "°C": [100, 150, 200, 250, 300, 350, 400], "Ir in a cycle": [0, 0.089, 0.53, 2.3, 3.0, 2.9, 2.7], "Ir from the precursor alone, with no sink for its carbon": [0, 0, 0, 0, 0, 0, 0], "Ir from the precursor alone, if its residues can form solids, and its carbon graphite, with no barrier": [0, 0, 0.0057, 0, 0, 0, 0], "C left in broken ligands by its first dose": [6.8, 6.3, 6.6, 8.8, 12, 12, 12], "at_150_°C_where_the_cycles_give_no_growth": {"left_on_each_nm2": {"CF3C(O)O*": 5.1, "H*": 0.61, "O*": 0.46, "CF3CO*": 0.081}, "most_limiting_step": "H* + O* → OH*, in the dose and purge of H2. Its barrier on the bare face is 1.33 eV. Made ten times faster both ways, it raises the growth a few cycles later from 0.089 to 0.37, the most of 30 tried that pile up no residue. Over the last 20 of 200 more cycles the mean growth is 0.38 with that haste, and 0.089 without."}}, "optB88-vdW": {"outcomes": {"50 °C": "no growth of Ir", "75 °C": "no growth of Ir, with solid C favoured", "100 to 125 °C": "no growth of Ir", "150 to 400 °C": "self-limited growth", "425 to 650 °C": "etching"}, "°C": [100, 150, 200, 250, 300, 350, 400], "Ir in a cycle": [0, 0.22, 1.9, 3.0, 2.9, 2.6, 1.0], "Ir from the precursor alone, with no sink for its carbon": [0, 0.016, 0, 0, 0, 0, 0], "Ir from the precursor alone, if its residues can form solids, and its carbon graphite, with no barrier": [0, 0.018, 0, 0, 0, 0, 0], "C left in broken ligands by its first dose": [6.4, 6.5, 7.6, 12, 13, 13, 12], "at_125_°C_where_the_cycles_give_no_growth": {"left_on_each_nm2": {"CF3C(O)O*": 5.3, "O*": 0.82}, "most_limiting_step": "H* + O* → OH*, in the dose and purge of H2. Its barrier on the bare face is 1.21 eV. Made ten times faster both ways, it raises the growth a few cycles later from 0.0061 to 0.064, the most of 37 tried that pile up no residue. Over the last 20 of 200 more cycles the mean growth is 0.064 with that haste, and 0.0061 without."}}, "RPBE": {"outcomes": {"50 to 650 °C": "etching"}, "°C": [100, 150, 200, 250, 300, 350, 400], "Ir in a cycle": [-1.5, -6200000, -5800000, -5500000, -5300000, -5100000, -4900000], "Ir from the precursor alone, with no sink for its carbon": [0, 0, 0, 0, 0, 0, 0], "Ir from the precursor alone, if its residues can form solids, and its carbon graphite, with no barrier": [0, 0, 0, 0, 0, 0, 0], "C left in broken ligands by its first dose": [0, 0, 0, 0, 0, 0, 0]}, "rev-vdW-DF2, if every adsorbate crowds every other": {"50 to 200 °C": "no growth of Ir, with solid IrO2 favoured", "225 to 300 °C": "self-limited growth, with solid C favoured", "325 °C": "self-limited growth", "350 °C": "self-limited growth, with solid C favoured", "375 to 400 °C": "self-limited growth", "425 to 650 °C": "etching"}}, "one_simulated_cycle": {"about": "Cycle 3 of rev-vdW-DF2's simulation at 275 °C, on each nm². Only the largest amounts are given.", "doses": [{"dose": "Ir(hfac)(CO)2", "gases_given_off_less_taken_up": {"CO(g)": 5.4, "Ir(hfac)(CO)2(g)": -2.8, "CF3CHO(g)": 1.2, "HF(g)": 0.91, "H2(g)": 0.35, "CO2(g)": 0.17}, "left_after_its_purge": {"CC(CF3)O*": 2.5, "CF*": 2.3, "O*": 0.66, "CF3C(O)O*": 0.43, "CCF3*": 0.19, "CF3C(O)CC(CF3)O*": 0.069}}, {"dose": "O3", "gases_given_off_less_taken_up": {"O2(g)": 2000000, "O3(g)": -1300000, "CO2(g)": 11, "CF2O(g)": 0.31}, "left_after_its_purge": {"F*": 11, "O*": 10, "CF3C(O)O*": 0.24}}, {"dose": "H2", "gases_given_off_less_taken_up": {"H2(g)": -16, "HF(g)": 11, "H2O(g)": 10, "CF3CHO(g)": 0.23, "CO2(g)": 0.0073}, "left_after_its_purge": {}}]}, "simulated_window_up_to_400_°C": {"rev-vdW-DF2": "150 to 400 °C", "r²SCAN+rVV10": "175 to 400 °C", "optB88-vdW": "150 to 400 °C", "RPBE": "none", "agreement": "The functionals disagree on whether there is one.", "rev-vdW-DF2, if every adsorbate crowds every other": "325 and 375 to 400 °C", "rev-vdW-DF2, if the steps whose tops weren't found have no barrier": "150 to 400 °C", "what the precursor's own deposition leaves of each window if its carbon can also become graphite with no barrier": {"rev-vdW-DF2": "150 to 400 °C", "r²SCAN+rVV10": "175 to 400 °C", "optB88-vdW": "150 to 400 °C"}, "caveat": "Within rev-vdW-DF2's window, a long dose of the precursor by itself favours solid C. It might go on decomposing on that solid, which the model can't show, so a real window may end far lower.", "solids_within_a_cycle": "At 275 °C rev-vdW-DF2 favours solid C after Ir(hfac)(CO)2, by 1.03 eV an atom; and IrO2 after O3, by 1.02 eV an atom. The model keeps such atoms on top, for another dose to remove, so a real film may be less pure, or that solid."}}